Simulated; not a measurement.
{"formula": "MnP4", "space_group": "Cc", "property": "point defect", "of": {"defect": "S on P's site", "site": ["P", "4a", 0.1951, 0.2467, 0.4405]}, "method": {"name": "HSE06 supercell at one k-point, with the atoms held where r²SCAN left them after a search in PBEsol, and corrected for its size", "program": "VASP 6.6.1, with our DFT code for the band gap and the permittivities, and pydefect 0.10.1 for the correction", "known_error": "Twenty donors' levels were 0.13 eV from measured ones on average, but the eight deeper than 0.1 eV were 0.3 off and the worst 1.2."}, "caution": "Some of these results are doubtful; see the notes after them.", "values": {"host_band_gap_eV": 1.72, "stable_charges": null, "transition_levels": null}, "structure": {"cell": {"a": 5.096, "b": 10.503, "c": 10.859, "beta": 93.82}, "sites": [["Mn", "4a", 0, 0.1, 0], ["Mn", "4a", 0.2184, 0.2278, 0.2217], ["P", "4a", 0.0186, 0.1156, 0.7875], ["P", "4a", 0.0303, 0.4183, 0.7624], ["P", "4a", 0.1873, 0.4498, 0.9573], ["P", "4a", 0.1951, 0.2467, 0.4405], ["P", "4a", 0.2885, 0.0555, 0.5215], ["P", "4a", 0.3033, 0.2533, 0.021], ["P", "4a", 0.4135, 0.1199, 0.7113], ["P", "4a", 0.425, 0.4276, 0.6966]], "relaxed_in": "r²SCAN", "starting_structure": "a calculated one from the Materials Project"}, "ground_state": {"method": "r²SCAN", "program": "our DFT code", "energy_above_hull_meV_per_atom": 0, "magnetic_order": "none"}, "notes_on_the_results": {"notes": ["Charges from +1 to −1 were calculated, in a supercell of 80 atoms whose images lie 10.2 Å apart. There, at one mean-value k-point, away from Γ, VASP relaxed twelve defect structures with PBEsol, and then, with r²SCAN, the best at each charge that the defect held. A relaxation stops, often at its first step in the second functional, once it is predicted to gain under 4 meV more in the first or 8 meV in the second, and that gain is counted. One that runs out of steps may have up to 50 meV left. The size correction (after Kumagai and Oba) uses a static permittivity of 20 to 23 by axis. Of three sites it is on the one that is lowest at a charge of +1, by 0.22 and 0.33 eV in PBEsol. Its other charges were started only there, and on another site its levels may differ. Of the eight sites that P has, only three were calculated.", "VASP then ran HSE06 on three of the defect's structures and on the perfect cell, with the atoms held. Those are the states that were stable in r²SCAN or might become so, and the hybrid hasn't tested any other charge. The valence-band top is the perfect cell's highest level, moved by r²SCAN's step from its k-point to the true top, and the gap of 1.7 eV is HSE06's by our DFT code.", "The defect seems to be neutral at every Fermi level, with no level found in the gap. No positive state was found to be stable in the gap (though the crossing (+1/0) lies only 0.02 eV inside the valence band). No negative state was found to be stable in the gap.", "Counting from the valence-band top, the study from r²SCAN's energies, in the same gap, has (+1/0) at 1.08 eV.", "At a charge of 0, with one unpaired electron, it has 2 P at 2.24 Å and 2 Mn at 2.32 to 2.40 Å, where P had 2 P at 2.23 Å and 2 Mn at 2.30 to 2.39 Å.", "At a charge of 0, HSE06 leaves a force of 1.1 eV/Å, net of any in the perfect cell, on an atom, so that state might gain up to some tenths of an eV by relaxing.", "At a charge of 0 the host's own atoms have taken moments in the hybrid, which the runs without spin lack. That can make it far too stable, so these levels and energies can't be trusted. At a charge of −1 the extra electrons spread widely from each of the search's usual starting structures that settled in PBEsol, whose conduction band lies too low. So four distorted starting structures were relaxed again at a k-point where that band lies 0.09 eV higher. None gave a settled structure with those electrons localised in the gap. A DX centre isn't ruled out.", "In our runs such a defect very seldom keeps an odd electron at every Fermi level, so another stable charge and its level may well have been missed. Only the nearest neighbours are listed, so longer bonds may be left out.", "Another form of this crystal is 1 meV per atom lower, so this one may be unstable to a distortion that this supercell can't hold.", "The remaining notes are on the crystal's structure and ground state.", "At its size, the gap in r²SCAN is typically 20 to 40% too narrow, by our tests, and can be under half the real one."]}, "run_times": {"this_property": ["Our DFT code, r²SCAN single point (20 atoms, 40 k-points): 15 s on 4 vCPUs (Intel Xeon 6975P-C).", "Our DFT code, HSE06 single point with band energies (20 atoms, 75 k-points, bands at 4 k-points): 14 min on 16 vCPUs (Intel Xeon).", "Our DFT code, r²SCAN single point with band energies (20 atoms, 75 k-points, bands at 4 k-points): 18 s on 4 vCPUs (Intel Xeon 6975P-C).", "Our DFT code, r²SCAN DFPT Γ-point phonons, permittivity and Born charges with their ground state (20 atoms, 144 k-points, further k-points of its own for the field's response): 8 s on one H100 GPU.", "pydefect, finite-size charge corrections, 14 runs: 2 to 3 s each on 4 vCPUs (AMD EPYC), summing to 35 s.", "Its runs, timed or not, include those on the perfect crystal, and the semilocal search for the defect's structures."]}}